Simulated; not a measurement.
{"material": "amorphous Ta₀.₉Sc₀.₁O₂.₄ on GaN", "family": "amorphous insulators on GaN and silicon carbide", "design": {"channel": "GaN", "host": "Ta", "guest": "Sc", "share": 0.1, "nitrogen": 0}, "what": "one cell of amorphous Ta₀.₉Sc₀.₁O₂.₄", "formula": "Sc3Ta27O72", "method": "Quenched from the melt with the learned potential PET-MAD, which also gave the vibrations, and relaxed with its cell in r²SCAN (our DFT code). The gap with vibrations is from one snapshot, so its difference from the gap at rest is noisy. A gap is at Γ. It passes over one filled level for every 20 anions, and up to as many empty ones that are spread over fewer than ten atoms. The optical permittivity is from r²SCAN in VASP.", "check_against_measurements": {"summary": "Barriers for holes were compared with 18 photoemission values from three groups, mostly of simple oxides on GaN. A change of insulator within one group's values was 0.63 eV off, against 1.03 eV for predicting no change, but among the metal oxides alone it was hardly better than predicting no change. Barriers for electrons failed the same check (1.6 eV off, no better than no change), and oxynitrides, the interface's own dipole and the other properties are unchecked.", "properties": {"barrier for holes": {"bar": "missed, with an error in a change of 0.63 eV, where 0.5 was allowed and predicting no change gives 1.03", "least_change_taken_as_resolved": "0.65 eV"}}, "failed": {"barrier for electrons": "an error in a change of 1.63 eV, against a bar of 0.50 and 1.60 for predicting no change"}}, "known_limit": "Against 12 measured cases on GaN and SiC, ten of this method's conduction edges were within about 0.8 eV, as often high as low. MgO's was about 3 eV too low, and that of an oxide of Al and Ti 1.5 eV too high. So a change in the barrier for electrons between insulators was no better than predicting none.", "caveats": ["By our own rule, a cell is partly crystallised if its cations' strongest Bragg peak is over half a perfect crystal's. Glassy ones have 0.15 to 0.4 of it, and some lie between.", "The hybrid's gaps of these glasses can miss those of real films by about 2 eV either way. Silica's is 9.9 eV against a measured 8.9 (Afanas'ev and Stesmans, 2000), and MgO's barriers on GaN are 2.3 eV for holes and 0.1 for electrons, against a measured 1.2 and 2.8 (Supardan and colleagues, 2019)."], "quench_ps": 13.8, "partly_crystallised": false, "density_g_cm3": 6.786, "optical_permittivity_zz": 3.956, "gap_ev": {"r2scan": 3.952, "hse06": 4.996, "dielectric_dependent_pbe0": 5.787, "dielectric_dependent_pbe0_with_vibrations": 5.662}, "cations": {"Sc": {"anions_around": 6.0, "median_bond_angstrom": 2.136}, "Ta": {"anions_around": 5.667, "median_bond_angstrom": 1.956}}, "largest_force_left_ev_angstrom": 0.034, "structure_from_learned_potential": {"lattice_angstrom": [[11.473, 0.0, 0.0], [0.0, 11.473, 0.0], [0.0, 0.0, 11.473]], "sites_fractional": [["Sc", 0.118, 0.4663, 0.3111], ["Ta", 0.8768, 0.8276, 0.1032], ["O", 0.3723, 0.3761, 0.0385], ["O", 0.8813, 0.2729, 0.5347], ["Ta", 0.2571, 0.7201, 0.0115], ["O", 0.7539, 0.8154, 0.5143], ["O", 0.8352, 0.2151, 0.9289], ["Ta", 0.5803, 0.8872, 0.9971], ["O", 0.6143, 0.5642, 0.7832], ["O", 0.1765, 0.0523, 0.8741], ["Sc", 0.3829, 0.2303, 0.1645], ["O", 0.2241, 0.2529, 0.2301], ["O", 0.5493, 0.9524, 0.5735], ["O", 0.5758, 0.7128, 0.4228], ["Ta", 0.6114, 0.5439, 0.3902], ["Ta", 0.9387, 0.3164, 0.0153], ["O", 0.5679, 0.2733, 0.9272], ["O", 0.8622, 0.6821, 0.7912], ["O", 0.0154, 0.3758, 0.1711], ["O", 0.7993, 0.3772, 0.0838], ["Ta", 0.4492, 0.7761, 0.2804], ["O", 0.1911, 0.877, 0.0335], ["O", 0.6475, 0.0371, 0.9763], ["O", 0.7246, 0.2815, 0.7355], ["O", 0.4917, 0.6118, 0.2555], ["O", 0.8991, 0.1824, 0.2741], ["O", 0.3698, 0.1662, 0.9882], ["O", 0.7687, 0.6067, 0.4129], ["Ta", 0.7432, 0.5285, 0.1084], ["O", 0.4518, 0.3751, 0.2461], ["Ta", 0.1873, 0.1311, 0.7233], ["Ta", 0.0658, 0.2207, 0.2252], ["O", 0.035, 0.8154, 0.1931], ["Ta", 0.7282, 0.2942, 0.5759], ["Ta", 0.8617, 0.7557, 0.6314], ["O", 0.0418, 0.1951, 0.0575], ["O", 0.0024, 0.5861, 0.3188], ["O", 0.948, 0.617, 0.5947], ["O", 0.2857, 0.5866, 0.6686], ["Ta", 0.1128, 0.5941, 0.6199], ["Ta", 0.6997, 0.6631, 0.8656], ["O", 0.4355, 0.1272, 0.4882], ["O", 0.401, 0.4685, 0.8337], ["O", 0.1295, 0.6192, 0.0102], ["Ta", 0.2906, 0.0224, 0.9878], ["O", 0.9655, 0.7647, 0.9781], ["O", 0.3895, 0.6283, 0.043], ["O", 0.4717, 0.262, 0.7176], ["O", 0.2036, 0.5437, 0.4667], ["O", 0.2069, 0.2212, 0.5743], ["Ta", 0.4008, 0.3155, 0.8695], ["O", 0.6172, 0.0798, 0.7543], ["Ta", 0.8859, 0.6931, 0.3437], ["Ta", 0.056, 0.2824, 0.5586], ["O", 0.2505, 0.5212, 0.2165], ["O", 0.0686, 0.0461, 0.2369], ["Ta", 0.3937, 0.4949, 0.1553], ["O", 0.7175, 0.0396, 0.3487], ["O", 0.1547, 0.9974, 0.6184], ["Ta", 0.8724, 0.0255, 0.3003], ["O", 0.3538, 0.0594, 0.7174], ["O", 0.6419, 0.1704, 0.5222], ["O", 0.5097, 0.1412, 0.2516], ["O", 0.6661, 0.4285, 0.5021], ["O", 0.0696, 0.3068, 0.3894], ["O", 0.0846, 0.6212, 0.7808], ["O", 0.5463, 0.8362, 0.1465], ["Ta", 0.0797, 0.8974, 0.5184], ["O", 0.9596, 0.779, 0.4584], ["Ta", 0.3497, 0.6147, 0.5161], ["O", 0.6709, 0.4815, 0.2513], ["O", 0.9596, 0.8752, 0.6586], ["O", 0.1767, 0.8982, 0.3797], ["O", 0.8734, 0.9873, 0.1243], ["O", 0.4699, 0.7023, 0.6276], ["O", 0.4905, 0.9206, 0.35], ["O", 0.2573, 0.2643, 0.8072], ["O", 0.4604, 0.509, 0.4676], ["O", 0.6225, 0.5812, 0.0199], ["O", 0.0324, 0.1887, 0.7007], ["Ta", 0.4861, 0.114, 0.6486], ["Ta", 0.6808, 0.1753, 0.874], ["Sc", 0.4288, 0.6336, 0.7942], ["O", 0.9982, 0.4369, 0.9248], ["O", 0.3086, 0.7929, 0.194], ["O", 0.2794, 0.0359, 0.1534], ["O", 0.1496, 0.7497, 0.5708], ["O", 0.8254, 0.5714, 0.9573], ["O", 0.4216, 0.9295, 0.9578], ["O", 0.0732, 0.4272, 0.6202], ["Ta", 0.1656, 0.9121, 0.2158], ["Ta", 0.9897, 0.6125, 0.9109], ["O", 0.8286, 0.8409, 0.2735], ["O", 0.3497, 0.7401, 0.4133], ["Ta", 0.5526, 0.0698, 0.3841], ["O", 0.835, 0.656, 0.1696], ["Ta", 0.5983, 0.802, 0.5714], ["O", 0.6952, 0.7694, 0.7093], ["O", 0.9636, 0.0005, 0.4366], ["O", 0.5565, 0.7633, 0.8846], ["O", 0.7389, 0.8098, 0.0004], ["O", 0.2983, 0.7349, 0.861]]}, "structure_after_r2scan": {"lattice_angstrom": [[11.467, -0.244, -0.205], [-0.244, 11.571, -0.002], [-0.205, -0.002, 11.392]], "sites_fractional": [["Sc", 0.1093, 0.4698, 0.3139], ["Ta", 0.8795, 0.8275, 0.1027], ["O", 0.3698, 0.3727, 0.0387], ["O", 0.8806, 0.2859, 0.5356], ["Ta", 0.2579, 0.7255, 0.0116], ["O", 0.7548, 0.8232, 0.5143], ["O", 0.8349, 0.2142, 0.9346], ["Ta", 0.5821, 0.8841, 0.9946], ["O", 0.6111, 0.5652, 0.7738], ["O", 0.1769, 0.0533, 0.8744], ["Sc", 0.3884, 0.2309, 0.1677], ["O", 0.2312, 0.2494, 0.2311], ["O", 0.5521, 0.9535, 0.5723], ["O", 0.5719, 0.7138, 0.4209], ["Ta", 0.6013, 0.5406, 0.3872], ["Ta", 0.9375, 0.3237, 0.0223], ["O", 0.5749, 0.2779, 0.9315], ["O", 0.8595, 0.6747, 0.7851], ["O", 0.0166, 0.3753, 0.1763], ["O", 0.7975, 0.3809, 0.0841], ["Ta", 0.4534, 0.7745, 0.2785], ["O", 0.1919, 0.8798, 0.031], ["O", 0.6459, 0.0369, 0.9773], ["O", 0.7251, 0.2846, 0.7375], ["O", 0.4912, 0.6101, 0.252], ["O", 0.9073, 0.1745, 0.2746], ["O", 0.3809, 0.1644, 0.9888], ["O", 0.758, 0.6104, 0.4237], ["Ta", 0.7366, 0.5277, 0.1042], ["O", 0.4571, 0.3822, 0.2498], ["Ta", 0.1869, 0.1294, 0.7219], ["Ta", 0.072, 0.2167, 0.225], ["O", 0.0381, 0.8184, 0.1894], ["Ta", 0.7284, 0.3003, 0.5772], ["Ta", 0.8629, 0.7534, 0.6274], ["O", 0.0414, 0.202, 0.0581], ["O", 0.9867, 0.5803, 0.3204], ["O", 0.9468, 0.6139, 0.5921], ["O", 0.2842, 0.5863, 0.6707], ["Ta", 0.1096, 0.5937, 0.6228], ["Ta", 0.6969, 0.6644, 0.8604], ["O", 0.4344, 0.1199, 0.4877], ["O", 0.4077, 0.4678, 0.836], ["O", 0.1253, 0.6271, 0.0145], ["Ta", 0.2972, 0.0209, 0.9845], ["O", 0.9616, 0.7675, 0.9746], ["O", 0.3818, 0.6261, 0.0461], ["O", 0.473, 0.2607, 0.7169], ["O", 0.1935, 0.546, 0.4676], ["O", 0.209, 0.2261, 0.5794], ["Ta", 0.4076, 0.3161, 0.8708], ["O", 0.6163, 0.0796, 0.7549], ["Ta", 0.8767, 0.6872, 0.3444], ["Ta", 0.0573, 0.2831, 0.5588], ["O", 0.2463, 0.5124, 0.2201], ["O", 0.0793, 0.046, 0.2339], ["Ta", 0.3861, 0.4932, 0.155], ["O", 0.7195, 0.0358, 0.3542], ["O", 0.1612, 0.9962, 0.6156], ["Ta", 0.8704, 0.0196, 0.3033], ["O", 0.3543, 0.0568, 0.7244], ["O", 0.6444, 0.1717, 0.5223], ["O", 0.5171, 0.1473, 0.2587], ["O", 0.6551, 0.4245, 0.498], ["O", 0.0749, 0.3063, 0.3903], ["O", 0.0826, 0.6241, 0.7831], ["O", 0.5514, 0.8308, 0.145], ["Ta", 0.0869, 0.8917, 0.5148], ["O", 0.9585, 0.7758, 0.4578], ["Ta", 0.3456, 0.617, 0.5154], ["O", 0.6717, 0.4867, 0.2511], ["O", 0.968, 0.8683, 0.6592], ["O", 0.1836, 0.8975, 0.3794], ["O", 0.873, 0.9852, 0.1264], ["O", 0.4676, 0.7066, 0.6259], ["O", 0.492, 0.9202, 0.3468], ["O", 0.2618, 0.2616, 0.8091], ["O", 0.4501, 0.513, 0.4659], ["O", 0.6156, 0.5772, 0.0133], ["O", 0.0317, 0.1787, 0.6928], ["Ta", 0.483, 0.1132, 0.6512], ["Ta", 0.68, 0.178, 0.8769], ["Sc", 0.4226, 0.635, 0.7934], ["O", 0.9904, 0.4432, 0.9275], ["O", 0.311, 0.795, 0.1895], ["O", 0.2889, 0.0378, 0.1516], ["O", 0.1543, 0.748, 0.5703], ["O", 0.82, 0.5758, 0.9575], ["O", 0.4213, 0.9228, 0.9598], ["O", 0.0775, 0.425, 0.6273], ["Ta", 0.172, 0.9158, 0.2141], ["Ta", 0.9845, 0.6171, 0.9098], ["O", 0.8327, 0.8393, 0.2749], ["O", 0.3472, 0.7343, 0.4041], ["Ta", 0.5562, 0.0699, 0.3896], ["O", 0.8278, 0.6609, 0.1686], ["Ta", 0.5997, 0.8056, 0.5696], ["O", 0.6985, 0.7725, 0.7084], ["O", 0.9716, 0.9955, 0.4354], ["O", 0.5537, 0.7612, 0.8785], ["O", 0.7386, 0.8111, 0.9965], ["O", 0.2962, 0.7343, 0.8599]]}, "run_times": ["r²SCAN and HSE06 on the channel's crystal in our DFT code (4 atoms): 11 s on 16 vCPUs (Intel Xeon).", "melt, quench and vibrations of the glass with PET-MAD, 6 runs (102 atoms): 1,667 to 2,326 s each on 4 vCPUs (AMD EPYC).", "r²SCAN relaxation of the glass in our DFT code, 6 runs (102 atoms): 134 to 610 s each on 16 vCPUs (AMD EPYC, Intel Xeon).", "levels of the glass in our DFT code, once with HSE06 and twice with dielectric-dependent PBE0, 6 runs (102 atoms): 219 to 523 s each on 16 vCPUs (AMD EPYC, Intel Xeon).", "melt and quench of the insulator on the channel with PET-MAD, 10 runs (279 atoms): 696 to 2,383 s each on 16 vCPUs (AMD EPYC, Intel Xeon).", "r²SCAN relaxation of the stack in our DFT code, 10 runs (369 atoms): 390 to 768 s each on 16 vCPUs (AMD EPYC, Intel Xeon)."]}